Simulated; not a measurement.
{"formula": "V4W", "space_group": "R-3m", "property": "magnetic moments under pressure", "method": {"name": "r²SCAN, from cells of slightly less and more volume with the shape and atoms relaxed, at 0 K", "program": "dft", "known_error": "In our tests of r²SCAN on three strongly magnetic metals, the net moment's fall with pressure was within 12% of the measured one in two of them, but three times too small in YFe₂, and in 29 crystals whose d ln m/d ln V was 1 or more, another meta-GGA found no magnetic order in half, and typically differed by a factor of two in the rest."}, "notes": ["The values leave out spin–orbit coupling."], "caution": "The crystal's structure or ground state is in some doubt; see the notes after the results.", "structure": {"cell": {"a": 4.264, "c": 13.153}, "sites": [["V", "6c", 0, 0, 0.1976], ["V", "6c", 0, 0, 0.4011], ["W", "3a", 0, 0, 0]], "relaxed_in": "r²SCAN", "starting_structure": "a calculated one from the Alexandria database"}, "values": {"log_moment_slope_with_log_volume": null, "hydrostatic_bulk_modulus_GPa": 181}, "ground_state": {"method": "r²SCAN", "program": "dft", "energy_above_hull_meV_per_atom": 3, "magnetic_order": "antiferromagnetic", "kind_of_order_is_decided_in_this_method": false}, "notes_on_the_results": {"notes": ["With 2% less and more volume (steps of 0.02 in ln V), and the shape and atoms relaxed, in the same magnetic order, the pressure changes by +3.77 and −3.47 GPa, which is a bulk modulus of 181 GPa. Each 1% of volume changes a by 0.20% and c by 0.60%.", "The moments are lost when squeezed, so no slope is given. From the squeezed cell to the stretched one, the integral of the spin density's size is 0.000, 0.231 and 0.386 μB per atom.", "The remaining notes are on the crystal's structure and ground state.", "The magnetic order is undecided, since the lowest states are too close to rank with confidence. DFT often gives a metal weak moments that the real one lacks, so this one's may not be real."]}, "run_times": {"this_property": ["r²SCAN relaxation in a fixed cell, 9 runs (10 atoms, 722 k-points, spin-polarised, 3 steps): 35 to 85 s each on 16 vCPUs (AMD EPYC), summing to 8.0 min."]}}